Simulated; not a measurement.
{"formula": "Bi2MgMnO6", "space_group": "R3", "property": "magnetic ground state among collinear orders", "method": {"name": "r²SCAN+U (U = 1.7 eV on Mn)", "program": "dft", "known_error": "On oxides and halides with a U in our tests, it told rightly whether a magnet has a net moment or is an antiferromagnet in 158 of 184, missed measured ordered moments by 0.3 μB on average, and gave an order to 10 of 11 that really have none. Its competing phases and elements may have used one too. Put on one zero, their energies agreed within 0.13 meV per atom in nine of ten, but about one magnetic run in fifty ended in another state."}, "notes": ["The moments are spins alone, and a site's is that within a sphere whose radius is about 0.4 of its atom's shortest bond.", "The values with spin–orbit coupling rest on a further run, with no atom moved and the spins started along c. All the others leave it out.", "In our tests on oxides, the gap in r²SCAN with a U missed measured ones by 0.5 eV on average, and was about as often too wide as too narrow."], "caution": "Some of these results are doubtful; see the notes after them.", "values": {"magnetic_order": "antiferromagnetic", "kind_of_order_is_decided_in_this_method": true, "net_moment_μB_per_formula_unit": 0.0, "site_moments_μB": {"Mn": [2.59, -2.59]}, "with_spin_orbit": {"sizes_of_spin_moments_μB": {"Mn": 2.59}}, "without_it_on_the_same_k_points": {"sizes_of_spin_moments_μB": {"Mn": 2.59}}, "list_of_orders": [{"order": "the ground state's order (spins opposed in 2/3 of the Mn–Mn pairs at 5.51 Å and 2/3 at 5.55 Å)", "energy_meV_per_magnetic_atom": -2.2}, {"order": "spins opposed in 2/3 of the Mn–Mn pairs at 5.51 Å and 1/3 at 5.55 Å", "energy_meV_per_magnetic_atom": -1.9}, {"order": "spins opposed in none of the Mn–Mn pairs at 5.51 Å and all at 5.55 Å", "energy_meV_per_magnetic_atom": -0.9}, {"order": "parallel spins", "energy_meV_per_magnetic_atom": 0}]}, "structure": {"cell": {"a": 5.511, "c": 13.634}, "sites": [["Bi", "3a", 0, 0, 0], ["Bi", "3a", 0, 0, 0.4987], ["Mg", "3a", 0, 0, 0.225], ["Mn", "3a", 0, 0, 0.7172], ["O", "9b", 0.1075, 0.773, 0.789], ["O", "9b", 0.1162, 0.3635, 0.2947]], "relaxed_in": "r²SCAN+U (U = 1.7 eV on Mn)", "starting_structure": "a calculated one, made by putting other elements into a structure from the Materials Project or the Crystallography Open Database and relaxing it with the learned potential PET-OMat"}, "ground_state": {"method": "r²SCAN+U", "program": "dft", "energy_above_hull_meV_per_atom": 11}, "notes_on_the_results": {"notes": ["By their coarse meshes of k-points, the list's energies can be several meV off.", "Spins are opposed in 2/3 of the Mn–Mn pairs at 5.51 Å and in 2/3 at 5.55 Å. The spins form alternating (012) layers, 3.9 Å apart.", "This is the lowest state found from five collinear starts. The list's distances and energies, per Mn, are from rougher runs with fewer k-points, on the structure relaxed from parallel spins. With the full k-points, and relaxed only where that promised a gain, this state lies 2.1 meV per Mn below parallel spins. Relaxing this order promised next to no gain, so its structure is the one to which the parallel start relaxed. The list leaves out the state without moments, which lies at +3132."]}}